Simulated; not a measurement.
{"formula": "Ba4FeRh2O9", "space_group": "P321", "property": "orbital make-up of the electronic states", "method": {"name": "r²SCAN+U (U = 2.5 eV on Fe), with Löwdin's projections of the states", "program": "our DFT code", "known_error": "In our tests on eleven compounds of Cr to Ni, VASP's U, which acts on other orbitals than our DFT code's, gave the d states 1 to 9 points more of the valence edge, in one made the lowest empty state another band's, and moved the d states' centre up by up to 0.4 eV and the anion's p down by up to 0.6 in the five where those were compared, while another choice of orbitals often changes a share by 10 to 60% of itself."}, "notes": ["Our DFT code projects the states on free atoms' orbitals, made orthogonal by Löwdin's method, and our own script averages over energy, so counts and shares are approximate.", "A shell's centre is the mean energy of the middle 80% of its filled states, over all its element's atoms, and its marks are the means around their 10% and 90% points. Its count includes its share of the bonds, so a formally empty shell has one too.", "What a shell has below the lowest energy that is counted, as in the 2s bands of N, O and F, is left out, so its count can be short.", "Energies are from the valence-band top, and states are counted down to −12 eV, or −17 for Ba 5p. A shell may have gaps between its marks, so its centre is a mean and needn't be a level. Weight in a distant band can pull a mark far out, and the centre too.", "The U lowers the filled states of the shell that it acts on and raises the empty ones, so these figures depend on its size.", "The shares of the highest filled and the lowest empty state are means over any states that are degenerate with them. Those within 0.3 eV can differ, since a flatter band nearby can outweigh that state.", "The rest of the states lies in shells that aren't named, such as most elements' outer s, or in no orbital, as between the atoms. Most metals' empty p shells aren't projected on, so their neighbours' counts and shares take in part of that weight.", "The empty d shell of Ba is projected on for the shares, and not for the counts.", "The d shell of Ba is wide enough to take in part of the neighbours' states, so its weight in the filled states can be too high.", "These states are calculated without spin–orbit coupling, which would split Ba 5p.", "The remaining notes are on the crystal's structure and ground state.", "r²SCAN+U can choose the wrong magnetic order, or give one to a crystal that really has none."], "caution": "The crystal's structure or ground state is in some doubt; see the notes after the results.", "structure": {"cell": {"a": 10.147, "c": 8.129}, "sites": [["Ba", "3e", 0.3622, 0, 0], ["Ba", "3f", 0.3299, 0, 0.5], ["Ba", "6g", 0.027, 0.6942, 0.7525], ["Fe", "1a", 0, 0, 0], ["Fe", "2d", "1/3", "2/3", 0.2406], ["Rh", "2c", 0, 0, 0.3388], ["Rh", "2d", "1/3", "2/3", 0.577], ["Rh", "2d", "1/3", "2/3", 0.9002], ["O", "3f", 0.8446, 0, 0.5], ["O", "6g", 0.0079, 0.1539, 0.1772], ["O", "6g", 0.1687, 0.516, 0.7383], ["O", "6g", 0.19, 0.6801, 0.0615], ["O", "6g", 0.1905, 0.6772, 0.4166]], "relaxed_in": "r²SCAN+U (U = 2.5 eV on Fe)", "starting_structure": "a guess, made by putting other elements into another crystal's structure, and relaxing or resizing it with learned potentials"}, "values": {"filled_shells": {"Ba 5p": {"electrons_per_atom": 5.9, "centre_eV": -11.76, "lower_mark_eV": -12.3, "upper_mark_eV": -10.3}, "Fe 3d": {"electrons_per_atom": 5.7, "centre_eV": -6.09, "lower_mark_eV": -7.1, "upper_mark_eV": -2.2}, "Rh 4d": {"electrons_per_atom": 7.1, "centre_eV": -2.99, "lower_mark_eV": -5.6, "upper_mark_eV": -0.3}, "O 2p": {"electrons_per_atom": 5.1, "centre_eV": -3.12, "lower_mark_eV": -5.4, "upper_mark_eV": -1.2}}, "shares_within_0.3_eV_of_the_valence_band_top_percent": {"Rh 4d": 52, "O 2p": 41, "Ba 5d": 4, "Fe 3d": 2, "the rest": 2}, "shares_within_0.3_eV_of_the_conduction_band_bottom_percent": {"Rh 4d": 67, "O 2p": 27, "Ba 5d": 2, "Fe 3d": 2, "the rest": 2}, "shares_of_the_highest_filled_state_percent": {"Rh 4d": 51, "O 2p": 43, "Ba 5d": 3, "Fe 3d": 2, "the rest": 2}, "shares_of_the_lowest_empty_state_percent": {"Rh 4d": 66, "O 2p": 25, "Fe 3d": 4, "Ba 5d": 2, "the rest": 3}, "other_spins_edge_below_the_valence_band_top_eV": 0.06, "other_spins_edge_above_the_conduction_band_bottom_eV": 0.01, "top_and_bottom_have_opposite_spins": false}, "ground_state": {"method": "r²SCAN+U", "program": "our DFT code", "energy_above_hull_meV_per_atom": 0, "magnetic_order": "ferrimagnetic", "kind_of_order_is_decided_in_this_method": false}, "notes_on_the_results": {"notes": ["The highest energy at which Ba 5p holds most of the states is −11.26 eV, and the next band begins 3.85 eV above that.", "The remaining notes are on the crystal's structure and ground state.", "The magnetic order is undecided, since the lowest states are too close to rank with confidence.", "The electrons with a U may settle in several states, and this is the lowest that a search found in this cell.", "The crystal has moments on Rh, which has no U, and in our tests on such compounds the gap in r²SCAN+U was typically a third of HSE06's.", "The ground state leaves out spin–orbit coupling, which is strong on Rh, and can change or remove the moments, and with them the order and any gap."]}, "run_times": {"this_property": ["Our DFT code, r²SCAN+U single point with density of states, 2 runs (48 atoms, 4×4×4 k-mesh, 7×7×7 k-mesh for the density of states, spin-polarised): 12 to 17 min each on 16 vCPUs (AMD EPYC).", "Of these, the runs added for the analysis of the shells (methods run: r²SCAN+U) used 4.6 vCPU-hours.", "Of these, the runs added for the analysis of the band edges (methods run: r²SCAN+U) used 3.2 vCPU-hours.", "A calculation may also rest on runs that weren't added for it."]}}